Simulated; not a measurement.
{"step": "SiHCl3* → SiHCl2* + Cl*", "covered_by": "Br*, 12 in the cell, or 8.8 a nm²", "face": "C54-TiSi₂(111)", "about": "Part of a network of reactions for the thermal atomic layer deposition of TiSi2 on itself. The slab was cut from the crystal at rev-vdW-DF2's lattice (a = 4.805, b = 8.267, c = 8.541 Å), and is 6.9 Å thick, with its lowest 42% of atoms held and Si outermost. In rev-vdW-DF2 it had the lowest surface energy of 26 endings of 9 low-index faces that aren't polar, each in its smallest cell, at chemical potentials midway between those of the film's equilibria with its two neighbouring solids. In rev-vdW-DF2's tests of this slab with Cl, CO and an adatom, a finer k-mesh than the energies' moved an energy of adsorption by up to 0.01 eV (1.1%), a wider cell (where the site was the same) by 0.006 eV (0.5%), and more held layers by 0.04 eV (3.5%), where the percentages are of those energies' mean size. The film is taken to be this form of the crystal, though it may grow in another, or be amorphous.", "method": "Plane-wave PAW DFT in our DFT code. rev-vdW-DF2 made the structures and vibrations, from starts that learned potentials proposed, and r²SCAN+rVV10, optB88-vdW and RPBE are single points on those structures. optB88-vdW is close kin to rev-vdW-DF2, so their agreement shows little. RPBE has no dispersion, so it binds large fragments too weakly, to the slab and to each other. A star marks what is adsorbed. Energies are electronic, with no zero-point energy unless they say so. PET-MAD ran with D3 dispersion. The slab is Ti24Si48, with its lowest 30 atoms held, in a cell of 1.36 nm² by 27.5 Å, with a dipole correction. Its k-mesh is 2×2 shifted for structures and 3×3 for energies, which are extrapolated from a Gaussian smearing of 0.2 eV. Each energy had a search for lower electronic states. rev-vdW-DF2's also tested for a magnet, and the other methods have spin only where it found one. In a bond or a structure the slab's atoms are marked (s) and the layer's (l), and z is from the slab's highest atom under the layer alone. Atoms count as bonded within 1.22 times the sum of their covalent radii plus 0.1 Å, and hollows of different stacking aren't told apart. Wavenumbers are with the slab held still, so by the reduced mass the stretch of a bond to one of its atoms is too low, by up to about half where that atom is much the lighter. The layer is held still too, so the stretch of a heavy atom's bond to one of its light atoms can be several times too low. The layer's copies are spectators, and whatever the equation names is added to them. Every structure has that same count, which stay whole on the slab but are arranged anew, and its energy is taken against the layer alone, as its own search arranged it, which needn't be the lowest way. What is added can squeeze the spectators into the rest of a small cell, which can cost more than on a wide face at this coverage. Only a metal atom that is added, bare or in a complex, may bond to spectators, and not if one of its ligands is their like. Any other bond to one counts as another species, and so as another step. Whether such a layer would form, or last at a process's temperature, isn't tested here. Each reactant and product is at its lowest found, in a cell of its own with the whole layer. But SiHCl3* was sought by landing the free molecule, so a lower form may lie behind a barrier. A path may pass through such a form, and the values still count from the given one.", "the_layer_alone_in_rev-vdW-DF2": {"copies_by_their_bonds": {"Br to 1 Si and 1 Ti": 5, "Br to 1 Si": 4, "Br to 1 Si and 2 Ti": 2, "Br to 2 Si and 1 Ti": 1}, "it_rebuilds_the_face": "It moves atoms of the slab by up to about 1.8 Å."}, "search": "The learned potential PET-MAD began 36 scans and 80 guesses with the bonds half made, tried tops in 192 further arrangements of the spectators, and refined the lowest.", "known_errors": ["Against 15 barriers of small molecules on Ru, Rh, Ir and NiAl, derived from measurements (three are those of functionals that match molecular beams, one of them RPBE), the mean absolute error was 0.41 eV (46% of the mean size) in rev-vdW-DF2, 0.50 (55%) in r²SCAN+rVV10, 0.35 (39%) in optB88-vdW and 0.16 (18%) in RPBE. On average rev-vdW-DF2 put the 7 from the gas 0.56 eV (77%) too low, the 5 splittings on the surface 0.29 eV (31%) too low and the 3 recombinations 0.28 eV (22%) too high. In rev-vdW-DF2, 29 differences between them of over 0.2 eV (0.87 on average) were 58% off, and 86% had the right sign. So rev-vdW-DF2 missed our pass mark (0.2 eV and 25%, with differences under 50% off and 85% right in sign). RPBE met it. Trends between faces are barely tested. No measured case had a halogen, a precursor or a large ligand, or was on Mo or a silicide.", "That check is of clean faces. Among spectators only two values were checked, water's binding among O on Ru and CO's barrier to burning among O on Rh (with 0.44 of a layer, against the measured 0.5), and the mean absolute error was 0.18 eV (20% of the mean size) in rev-vdW-DF2, 0.33 (37%) in r²SCAN+rVV10, 0.18 (21%) in optB88-vdW and 0.27 (30%) in RPBE. These are too few for a pass.", "A lower arrangement may exist. A fragment that is no step's reactant has seldom had such a start.", "Of 161 random states and tops on covered faces, a search twice as long from another seed found one lower by over 0.1 eV for 29 (18%), by 1.12 eV at most, and only a higher one for 25. It found one for 1 of the 2 that had none.", "In 14 random cases with no spin in the narrower cells, VASP's r²SCAN+rVV10 gave the saddles' heights over their two ends within 0.008 eV of this program's on average (1.0% of their mean size), and 0.04 eV at worst."], "outcome": "Its barrier is unknown, which doesn't show that the step is slow. The search with the potential found no path from these reactants to these products. That may mean that the layer leaves it no room or reacts with it, or only that the search failed.", "reaction_energy_eV": {"covered": {"rev-vdW-DF2": 0.95, "r²SCAN+rVV10": 1.22, "optB88-vdW": 0.87, "RPBE": 1.85, "range": "0.98 eV, 80% of their mean size (0.35 eV without RPBE)", "signs": "agree"}, "clean": {"rev-vdW-DF2": -0.53, "r²SCAN+rVV10": -0.43, "optB88-vdW": -0.42, "RPBE": -0.12}}, "doubts": ["Some of these results are doubtful; see the notes after them."], "notes_on_the_results": {"doubts": ["SiHCl3*, with the layer, moves an atom of the slab by about 1.75 Å, so it doesn't simply lie on the face as that was cut.", "SiHCl3* on the clean face has a pose 0.34 eV lower in rev-vdW-DF2 that counts as broken, though its Si–H distance is only 2.05 Å, so its energy depends on where a bond is taken to end.", "In rev-vdW-DF2 3 of 5 starts of SiHCl3* on the clean face didn't stay as they were. The lowest of those became SiCl3* + H*, 0.34 eV below the given state, which may be short-lived.", "Cl*, with the layer, moves an atom of the slab by about 2.21 Å, so it doesn't simply lie on the face as that was cut.", "In rev-vdW-DF2 1 of 5 starts of Cl* didn't stay as they were. The lowest of those moved an atom of the surface by 2.5 Å, 0.12 eV below the given state, which may be short-lived.", "SiHCl2*, with the layer, moves an atom of the slab by about 1.88 Å, so it doesn't simply lie on the face as that was cut.", "In rev-vdW-DF2 1 of 5 starts of SiHCl2* didn't stay as they were. The lowest of those moved an atom of the surface by 2.5 Å, 0.56 eV below the given state, which may be short-lived.", "The layer itself may not last. In rev-vdW-DF2 a structure of it in which one of the slab's atoms left its site lay 0.65 eV lower, and was set aside."]}, "run_times": ["a search for a fragment's layers with the learned potential PET-MAD (96 atoms): 2,700 s on 16 vCPUs (AMD EPYC).", "anneals by molecular dynamics, and relaxations with a learned potential, and not DFT (84 atoms): 110 s on one shared H100.", "relaxations with a learned potential, and not DFT (84 atoms): 3 s on one shared H100.", "rev-vdW-DF2 relaxation of a slab in our DFT code, 4 runs (84 atoms): 79 to 117 s each on 16 vCPUs (AMD EPYC).", "rev-vdW-DF2 single point on a slab in our DFT code, with a search for lower electronic states (84 atoms): 287 s on 16 vCPUs (AMD EPYC).", "a search for a fragment's poses with the learned potential PET-MAD (77 atoms): 491 s on 16 vCPUs (AMD EPYC).", "a search for a step's saddles with the learned potential PET-MAD, 2 runs (77 to 89 atoms): 993 to 4,771 s each on 16 vCPUs (AMD EPYC, Intel Xeon).", "a search for a fragment's poses among spectators with the learned potential PET-MAD (89 atoms): 874 s on 16 vCPUs (Intel Xeon)."]}